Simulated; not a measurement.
{"material": "amorphous SiO₂/largely crystalline HfO₂ with an oxide layer of 75% Pr and 25% P", "family": "dipole layers between amorphous silica and largely crystalline hafnia", "design": {"dopant": "Pr", "codopant": "P", "share": 25}, "added_cations_1e14_per_cm2": {"P": 1.81, "Pr": 5.44}, "method": "Learned potentials made this structure. NEP89 quenched the two films, and PET-MAD relaxed them, and then, with every mass set to 25 u, melted the middle of the stack at 5000 K, held it at 3200 K for 4.5 ps, cooled it to 1400 K in 9 ps and then to 100 K, and relaxed it. r²SCAN in our DFT code at 500 eV (PAW, Γ point, dipole correction) then relaxed it for up to 12 steps, towards 0.12 eV/Å. Atoms tagged 0 stayed where the potentials put them, and those tagged 2 moved as one body. The undoped stacks' and crystalline oxides' values were calculated beforehand in our DFT code, with the same PAW files. A threshold shift is the vacuum step of a blank, which is the same stack with a layer of HfO₂, less this stack's. The learned potential is poor for open 4f shells, so it melted La in place of Pr, and only the DFT relaxation tells the two apart. There Pr is trivalent, with its 4f electrons held in the core, so their levels are left out of the gap. In trials with P alone, no chain of bonds joined the silica to the hafnia in 3 of 16 cells. The shift of such a cell is that of two separate faces with the oxide between them, and not of a bonded gate stack.", "check_against_measurements": "This method missed its check: for six elements, differences between mean shifts were 0.32 V off, where 0.25 was allowed and predicting no change gives 0.44. That supports a large change's direction, and not its size. The other quantities are unchecked. No measured shift was compared for P. No measured shift was compared for Pr.", "limits": "There is no silicon channel, gate metal or fixed charge, and the layer was put at the interface by hand. The potentials have no explicit long-range electrostatics. PET-MAD's energies favour large dipoles more than r²SCAN's do, so it probably exaggerates differences between layers. The slab's free faces can set its gap. The melt's height is fixed by an assumed volume for each oxide, which the added thickness mostly repeats.", "note": "This is one small glass. Its step scatters from glass to glass by 0.6 to 1.2 V, depending on the layer, so only the mean of many is a prediction. A state's shares are as our DFT code divides it among the atoms, and another division would give other shares.", "caution": "Some of these results are doubtful; see the notes after them.", "zero_of_the_shifts": "The blank only adds HfO₂ to HfO₂, which should shift nothing, yet its vacuum step lies 0.26 ± 0.05 V from that of the stack with no layer, for an unknown cause. So the zero of these shifts is unsure by about that much, and those from the blank were mostly more negative than the measured ones.", "threshold_shift_of_all_cells_V": {"mean": -0.484, "standard_error": 0.085, "cells": 127, "mean_from_the_stack_with_no_layer": -0.223}, "r2SCAN": {"vacuum_step_hafnia_less_silica_eV": -0.537, "slab_gap_eV": 4.207, "highest_filled_state_shares": {"O": 0.95, "Si": 0.0, "Hf": 0.05, "Pr": 0.0, "P": 0.0}, "lowest_empty_state_shares": {"O": 0.52, "Si": 0.02, "Hf": 0.37, "Pr": 0.08, "P": 0.01}, "threshold_shift_V": -0.801, "largest_force_left_eV_per_angstrom": 0.444, "dopants": {"P": {"effective_coordination_number": 3.96, "oxygen_bond_angstrom": 1.539, "share_of_its_oxygens_on_Si": 0.12, "share_of_its_oxygens_on_Hf": 0.38}, "Pr": {"effective_coordination_number": 6.04, "oxygen_bond_angstrom": 2.449, "share_of_its_oxygens_on_Si": 0.35, "share_of_its_oxygens_on_Hf": 0.61}}, "Si_O_Si_bridges": 43, "oxygens_on_one_Si": 10, "O_O_bonds": 0}, "structure_from_the_learned_potentials": {"cell_angstrom": [10.5, 10.5, 30.0], "elements": "O Si O O O O Si O O O Si O O O Si O O Si O Si O Si O O O Si O Si Si O Si Si O O O O Si O O O O O Si O O O O O Si Si Si Si O O O O O O O O Si O O Si Si Si O O Si O Si O Hf O O O Hf Hf Hf O O O Hf Hf O O O Hf Hf O O Hf O O O O Hf O O Hf Hf Hf O O O O O O Hf O Hf O O O O O Hf O Hf Hf O Hf O Hf O O O O O O Hf O Hf O O O O O Hf Hf O O O O Pr O O O O O O O O Pr P O O Pr Pr O P Pr O O Pr O", "tags": "1010111101100101101110101000101111011100001000010010101001000001011011002222222111221221121211111221122211222111212121212121212122112212121112111111111111111111111111", "positions_angstrom": [[9.204, 0.472, 18.481], [9.276, 6.598, 8.977], [1.369, 9.842, 10.427], [2.996, 5.014, 5.26], [7.454, 2.335, 11.286], [8.958, 6.264, 10.55], [1.57, 8.704, 11.6], [10.044, 9.798, 14.758], [1.563, 6.036, 6.991], [9.987, 5.73, 13.095], [1.966, 1.878, 12.399], [9.256, 2.443, 7.545], [2.486, 1.594, 8.985], [0.84, 1.134, 13.298], [8.118, 1.306, 7.434], [7.893, 10.025, 10.841], [5.32, 4.35, 14.833], [5.619, 5.34, 8.531], [3.008, 8.01, 11.322], [2.645, 0.276, 9.972], [5.734, 0.368, 11.15], [3.418, 9.474, 7.514], [4.241, 5.942, 12.247], [8.483, 7.932, 8.459], [5.682, 8.171, 11.42], [4.455, 5.193, 5.963], [5.246, 6.572, 5.601], [1.819, 4.564, 6.328], [6.589, 9.494, 11.731], [4.248, 5.209, 7.621], [4.331, 7.591, 12.196], [1.424, 3.91, 10.25], [1.699, 6.32, 14.34], [0.806, 5.23, 10.909], [0.328, 7.123, 8.924], [6.772, 6.746, 14.472], [0.942, 10.276, 14.201], [3.042, 4.226, 10.349], [0.644, 3.569, 8.832], [4.739, 2.2, 7.677], [10.146, 8.079, 6.55], [4.772, 8.794, 6.939], [10.249, 6.226, 11.564], [6.522, 4.073, 8.012], [7.016, 1.912, 6.4], [3.622, 9.763, 9.117], [6.17, 6.789, 8.059], [5.123, 3.451, 11.824], [5.922, 2.996, 6.921], [5.887, 7.631, 6.686], [7.148, 0.972, 10.435], [8.675, 8.676, 7.033], [3.008, 0.875, 11.492], [8.685, 10.321, 7.082], [1.145, 2.706, 11.295], [0.257, 4.085, 6.225], [2.465, 3.141, 6.849], [0.305, 7.729, 11.628], [2.119, 8.528, 7.368], [7.323, 1.287, 8.849], [10.026, 3.853, 7.678], [3.101, 0.407, 6.781], [5.366, 3.873, 5.661], [6.721, 5.173, 14.486], [0.922, 7.451, 7.43], [6.582, 3.084, 12.466], [7.25, 4.432, 13.091], [9.201, 5.213, 8.079], [4.371, 4.723, 11.163], [5.406, 5.34, 10.091], [3.167, 1.871, 7.529], [7.318, 8.254, 6.196], [9.633, 2.413, 23.21], [8.278, 9.417, 24.671], [3.028, 5.913, 24.68], [8.278, 5.912, 24.672], [9.646, 5.912, 23.203], [6.977, 4.16, 24.309], [9.646, 9.414, 23.202], [8.985, 4.103, 18.8], [7.965, 1.566, 16.459], [4.077, 9.425, 20.982], [1.731, 7.663, 24.31], [6.983, 7.664, 24.302], [1.428, 5.998, 20.949], [8.22, 0.677, 22.72], [5.828, 2.415, 24.738], [3.111, 0.695, 17.033], [6.268, 2.732, 15.77], [2.97, 4.155, 22.729], [4.188, 9.478, 16.838], [1.723, 0.665, 24.317], [0.355, 4.452, 15.138], [8.926, 6.595, 18.095], [9.263, 5.661, 21.024], [3.534, 5.796, 16.818], [4.468, 5.807, 18.612], [0.576, 2.413, 24.74], [5.499, 4.161, 22.925], [5.373, 2.659, 19.41], [2.502, 4.231, 20.652], [4.394, 5.913, 23.208], [0.25, 4.161, 22.927], [5.838, 5.918, 24.73], [3.012, 2.505, 13.436], [6.101, 6.692, 17.889], [2.982, 7.665, 22.726], [5.498, 0.667, 22.926], [4.382, 2.414, 23.217], [1.613, 0.294, 18.519], [2.912, 0.706, 20.587], [3.981, 5.911, 20.866], [5.839, 9.412, 24.732], [1.616, 9.559, 20.839], [5.509, 7.665, 22.914], [6.488, 4.689, 19.598], [6.976, 0.666, 24.309], [6.829, 9.628, 20.548], [4.393, 9.415, 23.21], [7.536, 5.261, 17.786], [3.019, 2.416, 24.698], [2.597, 7.655, 20.678], [8.22, 4.154, 22.721], [8.11, 3.962, 20.689], [0.586, 5.917, 24.734], [2.14, 10.336, 15.344], [3.027, 9.416, 24.682], [4.141, 2.378, 21.109], [0.25, 0.668, 22.926], [2.969, 0.677, 22.731], [7.986, 0.616, 20.687], [9.518, 9.758, 20.95], [1.725, 4.16, 24.316], [8.27, 2.415, 24.689], [1.655, 2.339, 20.408], [0.26, 7.664, 22.917], [3.602, 7.588, 18.934], [8.233, 7.665, 22.716], [0.248, 9.572, 19.435], [10.348, 5.954, 19.402], [9.366, 2.384, 20.99], [0.586, 9.41, 24.733], [6.791, 2.351, 20.804], [7.533, 9.648, 17.111], [5.493, 9.116, 18.913], [6.353, 2.043, 13.707], [1.665, 9.269, 13.117], [6.85, 1.023, 18.635], [7.586, 4.549, 15.789], [3.795, 3.948, 19.104], [6.768, 9.654, 13.315], [0.81, 7.745, 19.126], [4.623, 1.571, 15.794], [8.192, 8.499, 15.015], [7.892, 0.545, 17.593], [4.246, 8.316, 13.641], [4.16, 0.996, 18.875], [2.791, 4.044, 15.345], [0.381, 2.554, 18.42], [2.088, 2.431, 16.804], [0.23, 5.838, 14.524], [3.17, 7.815, 15.67], [5.899, 3.451, 17.548], [1.209, 4.575, 18.928], [4.565, 0.453, 13.609], [9.906, 6.852, 15.289]]}, "structure_after_r2SCAN": {"cell_angstrom": [10.5, 10.5, 30.0], "elements": "O Si O O O O Si O O O Si O O O Si O O Si O Si O Si O O O Si O Si Si O Si Si O O O O Si O O O O O Si O O O O O Si Si Si Si O O O O O O O O Si O O Si Si Si O O Si O Si O Hf O O O Hf Hf Hf O O O Hf Hf O O O Hf Hf O O Hf O O O O Hf O O Hf Hf Hf O O O O O O Hf O Hf O O O O O Hf O Hf Hf O Hf O Hf O O O O O O Hf O Hf O O O O O Hf Hf O O O O Pr O O O O O O O O Pr P O O Pr Pr O P Pr O O Pr O", "tags": "1010111101100101101110101000101111011100001000010010101001000001011011002222222111221221121211111221122211222111212121212121212122112212121112111111111111111111111111", "positions_angstrom": [[8.743, 0.93, 17.992], [9.276, 6.598, 8.977], [1.269, 9.864, 10.328], [2.996, 5.014, 5.26], [7.372, 2.273, 11.199], [8.847, 6.246, 10.505], [1.396, 8.734, 11.522], [9.461, 9.948, 14.214], [1.563, 6.036, 6.991], [9.748, 5.877, 13.098], [1.899, 1.816, 12.316], [9.256, 2.443, 7.545], [2.486, 1.594, 8.985], [0.589, 1.181, 13.018], [8.118, 1.306, 7.434], [7.756, 9.942, 10.842], [5.198, 4.644, 14.354], [5.619, 5.34, 8.531], [2.812, 8.004, 11.267], [2.607, 0.254, 9.95], [5.61, 0.359, 11.035], [3.418, 9.474, 7.514], [4.096, 5.959, 12.167], [8.483, 7.932, 8.459], [5.465, 8.194, 11.375], [4.455, 5.193, 5.963], [5.246, 6.572, 5.601], [1.819, 4.564, 6.328], [6.394, 9.493, 11.701], [4.248, 5.209, 7.621], [4.131, 7.611, 12.155], [1.382, 3.994, 10.229], [1.668, 6.218, 13.846], [0.669, 5.221, 10.978], [0.328, 7.123, 8.924], [6.82, 6.916, 13.746], [0.452, 10.361, 13.936], [2.96, 4.41, 10.194], [0.644, 3.569, 8.832], [4.739, 2.2, 7.677], [10.146, 8.079, 6.55], [4.772, 8.794, 6.939], [10.097, 6.259, 11.545], [6.522, 4.073, 8.012], [7.016, 1.912, 6.4], [3.622, 9.763, 9.117], [6.17, 6.789, 8.059], [4.957, 3.428, 11.631], [5.922, 2.996, 6.921], [5.887, 7.631, 6.686], [7.065, 0.894, 10.397], [8.675, 8.676, 7.033], [2.941, 0.771, 11.49], [8.685, 10.321, 7.082], [1.227, 2.748, 11.211], [0.257, 4.085, 6.225], [2.465, 3.141, 6.849], [0.124, 7.768, 11.527], [2.119, 8.528, 7.368], [7.323, 1.287, 8.849], [10.026, 3.853, 7.678], [3.101, 0.407, 6.781], [5.366, 3.873, 5.661], [6.644, 5.373, 13.956], [0.922, 7.451, 7.43], [6.425, 3.058, 12.261], [7.174, 4.427, 12.716], [9.201, 5.213, 8.079], [4.286, 4.782, 11.061], [5.403, 5.398, 10.081], [3.167, 1.871, 7.529], [7.318, 8.254, 6.196], [9.093, 2.895, 22.538], [7.738, 9.899, 23.998], [2.487, 6.395, 24.008], [7.738, 6.394, 24.0], [9.106, 6.394, 22.531], [6.436, 4.642, 23.637], [9.106, 9.896, 22.529], [8.552, 4.674, 18.178], [7.826, 2.034, 15.937], [3.541, 9.857, 20.287], [1.191, 8.144, 23.638], [6.443, 8.145, 23.629], [0.961, 6.48, 20.242], [7.679, 1.159, 22.048], [5.288, 2.897, 24.066], [2.587, 1.067, 16.521], [6.021, 3.097, 15.435], [2.43, 4.637, 22.057], [3.856, 10.001, 15.954], [1.183, 1.147, 23.645], [0.203, 4.728, 15.16], [8.516, 7.183, 17.296], [8.813, 6.181, 20.341], [3.252, 6.116, 16.329], [4.186, 6.277, 18.141], [0.036, 2.895, 24.067], [4.958, 4.642, 22.253], [4.809, 2.985, 18.726], [1.991, 4.674, 19.964], [3.854, 6.395, 22.535], [-0.29, 4.642, 22.255], [5.298, 6.4, 24.058], [2.874, 2.385, 13.431], [5.706, 7.299, 17.206], [2.442, 8.147, 22.054], [4.957, 1.149, 22.253], [3.841, 2.896, 22.544], [1.142, 0.767, 18.052], [2.35, 1.139, 19.959], [3.512, 6.438, 20.214], [5.299, 9.894, 24.059], [1.068, 9.981, 20.298], [4.968, 8.147, 22.241], [6.082, 5.495, 19.066], [6.436, 1.148, 23.637], [6.284, 10.203, 19.868], [3.853, 9.897, 22.537], [7.088, 5.795, 17.224], [2.479, 2.898, 24.026], [2.146, 8.143, 19.99], [7.68, 4.636, 22.049], [7.609, 4.509, 20.036], [0.046, 6.398, 24.062], [1.341, 10.452, 15.309], [2.487, 9.898, 24.009], [3.616, 2.808, 20.436], [-0.29, 1.149, 22.254], [2.428, 1.159, 22.059], [7.502, 1.122, 20.038], [8.965, 10.184, 20.337], [1.185, 4.642, 23.644], [7.73, 2.897, 24.017], [1.137, 2.832, 19.719], [-0.28, 8.146, 22.245], [3.175, 8.069, 18.197], [7.693, 8.147, 22.044], [-0.248, 10.014, 18.876], [9.916, 6.433, 18.716], [8.837, 2.887, 20.342], [0.046, 9.892, 24.061], [6.289, 2.881, 20.023], [7.186, 10.083, 16.502], [5.041, 9.588, 18.177], [6.145, 2.133, 13.566], [1.394, 9.289, 13.068], [6.339, 1.47, 17.836], [7.417, 4.9, 15.361], [3.384, 4.421, 18.498], [6.518, 9.706, 13.284], [0.384, 8.237, 18.428], [4.328, 2.092, 15.661], [8.07, 8.407, 14.984], [7.531, 0.974, 16.989], [3.975, 8.324, 13.589], [3.687, 1.294, 18.305], [2.768, 4.307, 14.93], [-0.118, 3.054, 17.675], [1.723, 2.8, 16.304], [0.218, 6.009, 14.36], [2.478, 8.084, 15.398], [5.592, 4.088, 17.122], [0.752, 5.04, 18.257], [4.5, 0.373, 13.769], [10.316, 7.282, 15.096]]}, "notes_on_the_results": {"known_limit": "Where our DFT code holds a lanthanide's 4f shell in the core, it uses pslibrary's PAW files with an added f projector. That projector was set by agreement with VASP, so a repeat in VASP isn't wholly independent. "}, "run_times": ["melt and quench of 2 cells with the learned potential PET-MAD, 64 runs (166 atoms): 2,110 to 5,185 s each on 4 vCPUs (AMD EPYC, Intel Xeon).", "r²SCAN relaxation in our DFT code, 127 runs (166 atoms): 153 to 1,042 s each on 16 vCPUs (AMD EPYC, Intel Xeon).", "HSE06 single point in our DFT code, 4 runs (166 atoms): 473 to 722 s each on 16 vCPUs (AMD EPYC)."]}